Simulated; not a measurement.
{"formula": "ZnNi2F6", "space_group": "P4_2/mnm", "property": "dielectric response", "method": {"name": "r²SCAN+U (U = 2.4 eV on Ni) finite displacements for the vibrations and the Born charges, by forces and Berry phases, and HSE06 perturbation theory for the electronic permittivity, at 0 K, in its magnetic order", "program": "dft", "known_error": "In our tests of this method on magnetic insulators in which HSE06 gave a value, most of them with a U, the electronic permittivity was typically 5% from the measured one (12 crystals, whose mean errors reached 10%), and the static one typically 7% (15, many measured at room temperature, whose mean errors reached 21%)."}, "notes": ["Perturbation theory here doesn't take r²SCAN with spin, so the electronic permittivity is HSE06's, on the same structure.", "The indices and the reflectance, at normal incidence, hold well below the gap and above the vibrations, and the polarisability is by Clausius and Mossotti's relation. A single permittivity is a mean over directions, and the single index and the reflectance follow from the mean electronic permittivity. The principal indices are listed lowest first, and the birefringence is their spread.", "Tensors have x along a and y in the plane of a and b, and a Born tensor is that of the atom at its site's listed position, with a row for each direction of the field. An element's sites are numbered in the structure's order.", "The listed frequencies are harmonic, at Γ and transverse, with each degenerate set given once. Stability away from Γ wasn't calculated.", "The remaining notes are on the crystal's structure and ground state.", "In our tests on five chlorides and bromides, the gap in r²SCAN with a U was up to 1.5 eV too narrow. We have tested no fluoride, whose gap may be several eV too narrow.", "r²SCAN+U can choose the wrong magnetic order, or give one to a crystal that really has none."], "values": {"static_permittivity": 5.57, "electronic_permittivity": 2.4, "ionic_permittivity": 3.18, "refractive_index": 1.55, "principal_refractive_indices": [1.536, 1.536, 1.571], "birefringence": 0.035, "reflectance_below_the_gap": 0.046, "electronic_polarisability_Å3_per_formula_unit": 7.7, "static_permittivity_tensor": [[5.69, 0, 0], [0, 5.69, 0], [0, 0, 5.34]], "electronic_permittivity_tensor": [[2.36, 0, 0], [0, 2.36, 0], [0, 0, 2.47]], "born_charges_e": [{"site": "Zn", "mean": 2.32, "tensor": [[2.25, 0.15, 0], [0.15, 2.25, 0], [0, 0, 2.45]]}, {"site": "Ni", "mean": 2.14, "tensor": [[2.07, 0.18, 0], [0.18, 2.07, 0], [0, 0, 2.29]]}, {"site": "F1", "mean": -1.1, "tensor": [[-1.04, -0.41, 0], [-0.41, -1.04, 0], [0, 0, -1.22]]}, {"site": "F2", "mean": -1.1, "tensor": [[-1.08, -0.44, 0.02], [-0.44, -1.08, 0.02], [0.03, 0.03, -1.15]]}], "infrared_active_frequencies_cm-1": [101, 165, 196, 224, 241, 275, 344, 353, 388, 396, 425, 505], "permittivity_that_each_adds": [0.02, 0.25, 0.74, 0.25, 0.08, 0.11, 0.01, 0.85, 0.02, 0.02, 0.81, 0.0], "other_optical_frequencies_cm-1": [60, 115, 139, 145, 156, 191, 214, 221, 228, 231, 239, 256, 268, 286, 345, 371, 381, 385, 395, 407, 411, 482, 491, 502, 530], "highest_polar_longitudinal_frequency_cm-1": 540}, "structure": {"cell": {"a": 4.675, "c": 9.289}, "sites": [["Zn", "2a", 0, 0, 0], ["Ni", "4e", 0, 0, 0.3332], ["F", "4f", 0.305, 0.305, 0], ["F", "8j", 0.3027, 0.3027, 0.3322]], "relaxed_in": "r²SCAN+U (U = 2.4 eV on Ni)", "starting_structure": "a calculated one from the Alexandria database"}, "ground_state": {"method": "r²SCAN+U", "program": "dft", "energy_above_hull_meV_per_atom": 1, "magnetic_order": "antiferromagnetic"}, "notes_on_the_results": {"notes": ["Of the 3.18 that the ions add to the mean permittivity, 0.85 comes from the vibration at 353 cm⁻¹ (kinetic energy 61% F and 33% Ni), 0.81 from that at 425 cm⁻¹ (82% F and 16% Ni) and 0.74 from that at 196 cm⁻¹ (64% F and 34% Zn). The lowest vibration that adds 0.1 or more is at 165 cm⁻¹ (71% F and 26% Zn), and adds 0.25. The polar vibrations' mean frequency, weighted by what each adds and taken over inverse squares, is 256 cm⁻¹.", "The lowest optical vibration's kinetic energy is 100% F, and the highest one's 100% F.", "The structure's symmetry forbids piezoelectricity.", "For comparison, the crystal was relaxed again and calculated wholly in PBEsol, with a U of 6.2 eV on Ni. Its volume there is 0.5% larger. Its gap on the k-mesh is then 4.48 eV. That gives a mean electronic permittivity of 2.64 and a static one of 6.01, with the lowest vibration at 63 cm⁻¹. That relaxation, and any run in PBEsol with phonons or Berry phases, count in this record's times, but not in its values."]}, "run_times": {"this_property": ["r²SCAN+U finite-difference Γ-point phonons with their ground state (18 atoms, 75 k-points, spin-polarised): 8.9 min on 16 vCPUs (Intel Xeon).", "r²SCAN+U single point with Berry-phase polarisation, 9 runs (18 atoms, 75 k-points, spin-polarised): 10 to 56 s each on 4 vCPUs, summing to 3.1 min.", "r²SCAN+U single point with Berry-phase polarisation, 4 runs (18 atoms, 75 k-points, spin-polarised): 18 to 36 s each on 16 vCPUs (Intel Xeon), summing to 1.9 min.", "HSE06 single point (18 atoms, 18 k-points, spin-polarised): 26 s on 16 vCPUs (Intel Xeon).", "HSE06 DFPT permittivity and Born charges with their ground state (18 atoms, 18 k-points, further k-points of its own for the field's response, spin-polarised): 2.1 min on 16 vCPUs (AMD EPYC).", "PBEsol+U single point, 2 runs (18 atoms, spin-polarised): 14 s (75 k-points) and 25 s (192 k-points) on 4 vCPUs (AMD EPYC).", "PBEsol+U relaxation (18 atoms, 75 k-points, spin-polarised, 5 steps): 20 s on 4 vCPUs (AMD EPYC).", "PBEsol+U single point with band energies (18 atoms, 192 k-points, bands at 59 k-points, spin-polarised): 23 s on 16 vCPUs (AMD EPYC).", "PBEsol+U single point with band energies (18 atoms, 192 k-points, bands at 10 k-points, spin-polarised): 33 s on 4 vCPUs (AMD EPYC).", "PBEsol+U DFPT Γ-point phonons, permittivity and Born charges with their ground state (18 atoms, 75 k-points, further k-points of its own for the field's response, spin-polarised): 2.6 min on 16 vCPUs (Intel Xeon).", "Together these used 4.7 vCPU-hours."]}}